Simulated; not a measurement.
{"formula": "Pd5Te", "space_group": "C2/m", "property": "Bader charges", "method": {"name": "r²SCAN, with Bader's analysis of the density", "program": "our DFT code", "known_error": "In our tests on over 100 crystals, our DFT code's and VASP's mean charges of an element differed by 0.01 e in the median, and by about 0.3 e at most, in perchlorates, where our DFT code's match a calculation with all the electrons."}, "notes": ["A Bader charge is not an oxidation state: in a salt it's usually smaller, and in an alloy it also counts how the atoms share the space.", "Our own script averages the atoms' charges, and gives any maximum of the density on a bond between two like atoms of a non-metal or metalloid to those atoms.", "Electrons between the atoms, as in an electride, count as an atom's unless the density has a maximum there.", "The values leave out spin–orbit coupling."], "structure": {"cell": {"a": 5.703, "b": 7.963, "c": 8.637, "beta": 96.82}, "sites": [["Pd", "4g", 0, 0.1981, 0], ["Pd", "4i", 0.2578, 0, 0.5137], ["Pd", "4i", 0.3336, 0, 0.8524], ["Pd", "8j", 0.0233, 0.2393, 0.6678], ["Te", "4i", 0.2334, 0, 0.2095]], "relaxed_in": "r²SCAN", "starting_structure": "a calculated one, made by putting other elements into a structure from the Materials Project or the Crystallography Open Database and relaxing it with the learned potential PET-OMat"}, "values": {"mean_charges_e": {"Pd": -0.1, "Te": 0.5}, "mean_basin_volumes_Å3": {"Pd": 16.0, "Te": 17.5}}, "ground_state": {"method": "r²SCAN", "program": "our DFT code", "energy_above_hull_meV_per_atom": 0, "magnetic_order": "none"}, "notes_on_the_results": {"notes": ["The remaining notes are on the crystal's structure and ground state.", "An estimate puts this formula's other structure higher. It rests on a stored DFT result in VASP's r²SCAN, shifted by a fit to the scale of our DFT code's r²SCAN. Only the shift depends on a structure that a learned potential relaxed."]}, "run_times": {"this_property": ["Our DFT code, r²SCAN single point with Bader charges (12 atoms, 486 k-points): 42 s on 16 vCPUs (AMD EPYC)."]}}